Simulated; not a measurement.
{"material": "amorphous SiO₂/largely crystalline HfO₂ with an oxide layer of 50% Ga and 50% In", "family": "dipole layers between amorphous silica and largely crystalline hafnia", "design": {"dopant": "Ga", "codopant": "In", "share": 50}, "added_cations_1e14_per_cm2": {"Ga": 3.63, "In": 3.63}, "method": "Learned potentials made this structure. NEP89 quenched the two films, and PET-MAD relaxed them, and then, with every mass set to 25 u, melted the middle of the stack at 5000 K, held it at 3200 K for 4.5 ps, cooled it to 1400 K in 9 ps and then to 100 K, and relaxed it. r²SCAN at 500 eV (PAW, Γ point, dipole correction) then relaxed it for up to 12 steps, towards 0.12 eV/Å. Atoms tagged 0 stayed where the potentials put them, and those tagged 2 moved as one body. The undoped stacks' and crystalline oxides' values were calculated beforehand in the DFT code, with the same PAW files. A threshold shift is the vacuum step of a blank, which is the same stack with a layer of HfO₂, less this stack's.", "check_against_measurements": "This method missed its check: for six elements, differences between mean shifts were 0.32 V off, where 0.25 was allowed and predicting no change gives 0.44. That supports a large change's direction, and not its size. The other quantities are unchecked. No measured shift was compared for Ga. No measured shift was compared for In.", "limits": "There is no silicon channel, gate metal or fixed charge, and the layer was put at the interface by hand. The potentials have no explicit long-range electrostatics. PET-MAD's energies favour large dipoles more than r²SCAN's do, so it probably exaggerates differences between layers. The slab's free faces can set its gap. The melt's height is fixed by an assumed volume for each oxide, which the added thickness mostly repeats.", "note": "This is one small glass. Its step scatters from glass to glass by 0.6 to 1.2 V, depending on the layer, so only the mean of many is a prediction. A state's shares are as the DFT code divides it among the atoms, and another division would give other shares.", "zero_of_the_shifts": "The blank only adds HfO₂ to HfO₂, which should shift nothing, yet its vacuum step lies 0.26 ± 0.05 V from that of the stack with no layer, for an unknown cause. So the zero of these shifts is unsure by about that much, and those from the blank were mostly more negative than the measured ones. This layer's mean shift is negative from the blank and positive from the stack with no layer, so the calculation doesn't show which way it moves a threshold.", "threshold_shift_of_all_cells_V": {"mean": -0.091, "standard_error": 0.069, "cells": 128, "mean_from_the_stack_with_no_layer": 0.173}, "r2SCAN": {"vacuum_step_hafnia_less_silica_eV": -1.353, "slab_gap_eV": 3.124, "highest_filled_state_shares": {"O": 0.95, "Si": 0.0, "Hf": 0.05, "Ga": 0.0, "In": 0.0}, "lowest_empty_state_shares": {"O": 0.55, "Si": 0.06, "Hf": 0.03, "Ga": 0.05, "In": 0.31}, "threshold_shift_V": -1.033, "largest_force_left_eV_per_angstrom": 1.458, "dopants": {"Ga": {"effective_coordination_number": 3.99, "oxygen_bond_angstrom": 1.864, "share_of_its_oxygens_on_Si": 0.38, "share_of_its_oxygens_on_Hf": 0.69}, "In": {"effective_coordination_number": 4.33, "oxygen_bond_angstrom": 2.112, "share_of_its_oxygens_on_Si": 0.74, "share_of_its_oxygens_on_Hf": 0.32}}, "Si_O_Si_bridges": 38, "oxygens_on_one_Si": 20, "O_O_bonds": 0}, "structure_from_the_learned_potentials": {"cell_angstrom": [10.5, 10.5, 29.0], "elements": "O Si Si Si O O O Si O O O Si Si O Si O Si Si Si O Si O O Si O O O Si Si O O O O O Si O O Si O O Si O O O O Si O O Si O O O O Si O Si O O O Si Si O O Si O O O O O O O O Hf O O Hf O O O O Hf O O Hf Hf O Hf O O O Hf O Hf O O O O O Hf O Hf O O O Hf O O Hf O O Hf Hf O O Hf O O O O Hf Hf O O O O Hf O Hf O O Hf O O O Hf O O O Hf O Hf O O Hf O O Ga O In O In Ga In In O O Ga O O O O Ga O O", "tags": "11100011111001000110111001011001110001011000001100101011000001110010000121212211121221122211111221212111221211112122221122111122221211222222112111111111111111111111", "positions_angstrom": [[1.654, 4.78, 11.79], [3.293, 4.9, 11.404], [6.421, 7.399, 9.4], [1.159, 3.825, 6.173], [6.919, 7.622, 6.189], [6.469, 1.469, 6.41], [10.258, 4.143, 10.121], [0.035, 4.755, 11.605], [10.077, 0.426, 10.599], [7.573, 10.411, 11.168], [1.18, 5.839, 15.699], [8.874, 3.632, 6.499], [10.361, 4.846, 8.674], [5.924, 9.143, 13.387], [3.841, 4.795, 5.977], [1.033, 4.197, 7.76], [7.846, 0.888, 7.088], [7.09, 1.05, 10.112], [4.65, 9.874, 10.12], [4.77, 3.497, 5.578], [8.355, 7.031, 11.844], [9.91, 3.904, 12.842], [1.05, 1.993, 13.891], [8.081, 8.376, 7.073], [1.217, 0.791, 8.41], [5.089, 1.253, 13.07], [1.856, 8.238, 7.591], [8.737, 6.906, 16.746], [0.738, 10.293, 9.648], [8.982, 2.022, 6.792], [10.392, 9.069, 9.043], [3.518, 6.509, 11.329], [5.432, 8.474, 10.062], [3.566, 9.876, 14.284], [2.26, 1.358, 7.307], [3.602, 4.779, 7.576], [3.718, 9.927, 8.801], [9.081, 10.106, 11.602], [2.317, 4.683, 5.385], [7.484, 2.457, 10.789], [4.708, 10.189, 13.167], [7.567, 8.204, 8.632], [1.594, 2.268, 6.159], [10.159, 4.002, 5.547], [4.715, 6.122, 5.656], [6.066, 3.047, 6.461], [0.151, 3.28, 16.588], [5.492, 0.75, 10.024], [0.318, 7.854, 8.066], [0.245, 6.421, 8.84], [1.778, 9.579, 10.635], [8.157, 9.908, 6.532], [8.981, 2.021, 14.737], [4.162, 3.597, 8.519], [9.715, 6.156, 11.65], [1.958, 7.222, 15.093], [7.372, 3.883, 5.937], [3.384, 2.216, 8.12], [7.768, 0.681, 8.673], [3.17, 9.232, 7.424], [5.41, 7.195, 6.665], [3.782, 4.103, 10.027], [7.265, 6.718, 10.636], [10.281, 1.08, 14.23], [5.585, 6.609, 8.18], [2.811, 0.039, 6.531], [4.027, 9.769, 11.679], [9.612, 7.793, 6.946], [8.996, 4.578, 7.821], [4.389, 8.449, 6.733], [5.712, 3.369, 8.033], [7.557, 6.663, 13.24], [4.363, 0.126, 23.186], [3.29, 3.798, 15.169], [5.836, 0.127, 21.802], [3.35, 7.054, 19.541], [3.071, 8.884, 23.559], [8.356, 7.126, 21.607], [4.034, 0.323, 17.39], [7.128, 1.893, 19.972], [0.649, 2.086, 18.489], [8.359, 3.626, 21.608], [4.402, 5.424, 19.913], [4.363, 3.627, 23.189], [6.947, 5.38, 22.093], [2.192, 3.581, 18.067], [4.108, 5.097, 16.406], [5.83, 7.128, 21.799], [0.264, 1.876, 23.61], [0.264, 8.878, 23.612], [8.363, 0.204, 19.388], [10.192, 3.988, 18.959], [0.983, 5.237, 17.993], [4.486, 1.768, 19.382], [1.667, 5.676, 19.844], [3.11, 0.128, 21.601], [5.511, 8.876, 23.614], [4.523, 8.71, 19.056], [9.615, 3.626, 23.19], [9.56, 9.062, 18.857], [1.697, 5.381, 22.087], [5.171, 8.545, 16.351], [9.666, 1.738, 19.811], [6.884, 3.692, 13.681], [1.7, 1.879, 22.086], [0.579, 7.13, 21.797], [7.623, 2.93, 17.61], [6.95, 1.877, 22.094], [2.01, 1.853, 19.98], [5.487, 2.161, 15.728], [8.473, 7.309, 19.525], [4.951, 2.982, 13.981], [5.835, 3.628, 21.802], [3.524, 6.751, 15.008], [1.7, 8.879, 22.085], [0.584, 0.128, 21.796], [0.262, 5.378, 23.612], [5.509, 5.378, 23.615], [7.22, 8.847, 19.948], [3.136, 0.025, 19.322], [9.613, 7.128, 23.189], [8.361, 0.121, 21.609], [9.737, 6.456, 18.012], [2.945, 6.196, 17.673], [6.839, 0.069, 17.956], [8.34, 3.516, 19.526], [3.108, 3.629, 21.605], [9.618, 0.125, 23.188], [8.322, 5.38, 23.563], [8.324, 1.879, 23.564], [0.094, 9.576, 16.998], [3.068, 5.383, 23.558], [7.418, 7.411, 17.687], [4.87, 3.826, 17.79], [6.949, 8.877, 22.092], [3.104, 7.137, 21.603], [0.583, 3.63, 21.797], [3.072, 1.88, 23.558], [4.36, 7.129, 23.187], [5.512, 1.877, 23.615], [3.633, 3.597, 19.516], [9.536, 0.866, 17.476], [8.322, 8.877, 23.565], [5.669, 1.825, 17.639], [4.093, 4.158, 12.588], [1.934, 8.508, 16.215], [3.616, 9.585, 16.101], [9.056, 8.522, 11.88], [5.456, 7.558, 14.516], [1.508, 0.223, 18.046], [8.302, 2.587, 12.633], [6.045, 8.868, 17.982], [2.392, 8.125, 11.892], [1.168, 3.824, 14.77], [9.383, 0.528, 12.939], [8.529, 5.606, 15.824], [7.414, 5.271, 14.445], [9.411, 8.19, 16.093], [0.162, 10.431, 15.236], [7.648, 5.416, 19.874], [1.445, 7.654, 13.632], [8.964, 2.424, 16.502], [2.129, 8.823, 19.957], [5.767, 5.618, 15.286]]}, "structure_after_r2SCAN": {"cell_angstrom": [10.5, 10.5, 29.0], "elements": "O Si Si Si O O O Si O O O Si Si O Si O Si Si Si O Si O O Si O O O Si Si O O O O O Si O O Si O O Si O O O O Si O O Si O O O O Si O Si O O O Si Si O O Si O O O O O O O O Hf O O Hf O O O O Hf O O Hf Hf O Hf O O O Hf O Hf O O O O O Hf O Hf O O O Hf O O Hf O O Hf Hf O O Hf O O O O Hf Hf O O O O Hf O Hf O O Hf O O O Hf O O O Hf O Hf O O Hf O O Ga O In O In Ga In In O O Ga O O O O Ga O O", "tags": "11100011111001000110111001011001110001011000001100101011000001110010000121212211121221122211111221212111221211112122221122111122221211222222112111111111111111111111", "positions_angstrom": [[1.747, 4.84, 11.929], [3.348, 5.073, 11.273], [6.415, 7.373, 9.36], [1.159, 3.825, 6.173], [6.919, 7.622, 6.189], [6.469, 1.469, 6.41], [10.371, 4.183, 10.149], [0.129, 4.892, 11.591], [9.961, 0.504, 10.465], [7.696, 10.954, 11.467], [1.539, 5.88, 15.419], [8.874, 3.632, 6.499], [10.361, 4.846, 8.674], [6.005, 9.278, 13.125], [3.841, 4.795, 5.977], [1.033, 4.197, 7.76], [7.846, 0.888, 7.088], [7.153, 1.242, 10.084], [4.738, 9.916, 10.039], [4.77, 3.497, 5.578], [8.286, 6.994, 11.612], [9.972, 4.077, 12.833], [1.17, 1.974, 13.079], [8.081, 8.376, 7.073], [1.217, 0.791, 8.41], [5.129, 1.379, 12.726], [1.856, 8.238, 7.591], [9.06, 7.164, 16.272], [0.677, 10.357, 9.618], [8.982, 2.022, 6.792], [10.392, 9.069, 9.043], [3.337, 6.661, 10.883], [5.532, 8.52, 10.064], [3.647, 10.055, 14.051], [2.26, 1.358, 7.307], [3.602, 4.779, 7.576], [3.718, 9.927, 8.801], [9.106, 10.083, 11.511], [2.317, 4.683, 5.385], [7.517, 2.742, 10.538], [4.79, 10.316, 12.945], [7.567, 8.204, 8.632], [1.594, 2.268, 6.159], [10.159, 4.002, 5.547], [4.715, 6.122, 5.656], [6.066, 3.047, 6.461], [0.404, 3.087, 15.965], [5.596, 0.773, 9.981], [0.318, 7.854, 8.066], [0.245, 6.421, 8.84], [1.712, 9.764, 10.646], [8.157, 9.908, 6.532], [9.222, 1.726, 14.157], [4.162, 3.597, 8.519], [9.746, 6.257, 11.544], [2.2, 7.294, 14.807], [7.372, 3.883, 5.937], [3.384, 2.216, 8.12], [7.768, 0.681, 8.673], [3.17, 9.232, 7.424], [5.41, 7.195, 6.665], [3.718, 4.085, 9.995], [7.193, 6.477, 10.488], [10.676, 0.902, 13.763], [5.585, 6.609, 8.18], [2.811, 0.039, 6.531], [4.025, 9.842, 11.527], [9.612, 7.793, 6.946], [8.996, 4.578, 7.821], [4.389, 8.449, 6.733], [5.712, 3.369, 8.033], [7.554, 6.703, 13.053], [4.702, 0.354, 22.686], [3.409, 3.737, 14.723], [6.174, 0.356, 21.301], [3.761, 7.262, 19.083], [3.41, 9.112, 23.058], [8.694, 7.354, 21.107], [4.356, 0.47, 17.009], [7.446, 2.118, 19.439], [0.955, 2.296, 17.934], [8.698, 3.855, 21.108], [4.754, 5.603, 19.442], [4.702, 3.855, 22.689], [7.286, 5.608, 21.593], [2.511, 3.87, 17.476], [4.15, 5.106, 15.995], [6.169, 7.356, 21.299], [0.603, 2.104, 23.109], [0.603, 9.106, 23.112], [8.679, 0.405, 18.891], [10.492, 4.215, 18.317], [1.307, 5.537, 17.603], [4.806, 1.984, 18.968], [2.021, 5.87, 19.418], [3.449, 0.356, 21.101], [5.85, 9.104, 23.114], [4.897, 8.923, 18.675], [9.954, 3.855, 22.69], [9.934, 9.244, 18.54], [2.036, 5.609, 21.587], [5.405, 8.626, 15.994], [9.977, 1.998, 19.266], [7.116, 3.734, 13.42], [2.039, 2.107, 21.586], [0.918, 7.358, 21.296], [7.965, 3.027, 17.043], [7.289, 2.105, 21.594], [2.328, 2.165, 19.454], [5.723, 2.287, 15.326], [8.805, 7.539, 19.063], [5.127, 3.103, 13.623], [6.174, 3.856, 21.302], [3.747, 6.834, 14.545], [2.038, 9.108, 21.585], [0.923, 0.357, 21.296], [0.601, 5.606, 23.112], [5.848, 5.606, 23.115], [7.541, 9.064, 19.461], [3.462, 0.245, 18.89], [9.952, 7.356, 22.689], [8.7, 0.349, 21.109], [10.085, 6.754, 17.541], [3.286, 6.438, 17.266], [7.142, 0.243, 17.477], [8.66, 3.727, 18.972], [3.447, 3.858, 21.105], [9.957, 0.353, 22.688], [8.66, 5.608, 23.063], [8.663, 2.108, 23.064], [0.479, 9.666, 16.69], [3.407, 5.611, 23.058], [7.762, 7.667, 17.211], [5.145, 3.975, 17.337], [7.288, 9.106, 21.592], [3.442, 7.365, 21.103], [0.922, 3.858, 21.297], [3.41, 2.108, 23.058], [4.699, 7.357, 22.687], [5.851, 2.105, 23.115], [3.917, 3.798, 19.032], [9.755, 0.869, 17.068], [8.66, 9.105, 23.065], [5.984, 1.997, 17.232], [4.39, 4.581, 12.405], [2.229, 8.54, 15.966], [3.87, 9.675, 15.807], [8.68, 8.528, 11.314], [5.715, 7.596, 14.205], [1.83, 0.44, 17.644], [8.49, 2.62, 12.357], [6.364, 9.055, 17.536], [2.418, 8.294, 11.754], [1.358, 3.723, 14.191], [10.001, -0.305, 12.871], [8.824, 5.826, 15.435], [7.553, 5.267, 14.278], [9.764, 8.428, 15.61], [0.819, 10.758, 15.1], [7.996, 5.623, 19.357], [1.498, 7.74, 13.439], [9.213, 2.283, 15.93], [2.462, 9.022, 19.458], [5.898, 5.599, 15.032]]}, "run_times": ["melt and quench of 2 cells with the learned potential PET-MAD, 64 runs (164 atoms): 2,065 to 4,685 s each on 4 vCPUs (AMD EPYC, Intel Xeon).", "r²SCAN relaxation, 128 runs (164 atoms): 97 to 764 s each on 16 vCPUs (AMD EPYC, Intel Xeon).", "HSE06 single point, 4 runs (164 atoms): 404 to 773 s each on 16 vCPUs (AMD EPYC, Intel Xeon)."]}